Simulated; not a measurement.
{"formula": "YMg3", "space_group": "Fm-3m", "property": "Bader charges", "method": {"name": "r²SCAN, with Bader's analysis of the density", "program": "our DFT code", "known_error": "In our tests on over 100 crystals, our DFT code's and VASP's mean charges of an element differed by 0.01 e in the median, and by about 0.3 e at most, in perchlorates, where our DFT code's match a calculation with all the electrons."}, "notes": ["Sites are numbered by element in the order of the structure's list, and are given only where an element's atoms differ by 0.05 e or more.", "A Bader charge is not an oxidation state: in a salt it's usually smaller, and in an alloy it also counts how the atoms share the space.", "Our own script averages the atoms' charges, and gives any maximum of the density on a bond between two like atoms of a non-metal or metalloid to those atoms.", "Electrons between the atoms, as in an electride, count as an atom's unless the density has a maximum there."], "caution": "The crystal's structure or ground state is in some doubt; see the notes after the results.", "structure": {"cell": {"a": 7.313}, "sites": [["Y", "4a", 0, 0, 0], ["Mg", "4b", 0.5, 0.5, 0.5], ["Mg", "8c", 0.25, 0.25, 0.25]], "relaxed_in": "r²SCAN", "starting_structure": "a calculated one from the Open Quantum Materials Database"}, "values": {"mean_charges_e": {"Y": 0.86, "Mg": -0.29}, "charges_of_unlike_sites_e": {"Mg1": 1.12, "Mg2": -0.99}, "mean_basin_volumes_Å3": {"Y": 24.1, "Mg": 24.5}}, "ground_state": {"method": "r²SCAN", "program": "our DFT code", "energy_above_hull_meV_per_atom": 0, "magnetic_order": "none"}, "notes_on_the_results": {"notes": ["The remaining notes are on the crystal's structure and ground state.", "Learned potentials relaxed some other structures of this formula and put them higher, and DFT didn't calculate them, so one may still be lower."]}, "run_times": {"this_property": ["Our DFT code, r²SCAN single point with Bader charges (4 atoms, 13×13×13 k-mesh): 7 s on 4 vCPUs (AMD EPYC)."]}}